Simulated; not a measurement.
{"formula": "Hf2Ti3In3", "space_group": "Immm", "property": "magnetic ground state among collinear orders", "method": {"name": "r²SCAN", "program": "dft", "known_error": "On metals with no moment on V to Ni or in an f shell in our tests, it told rightly whether a magnet has a net moment or is an antiferromagnet in 4 of 7, gave moments to 7 of 18 that have no magnetic order, and made weak magnets' moments several times too large. Its competing phases and elements may have used any of our builds. Put on one zero, their energies agreed within 0.13 meV per atom in nine of ten, but about one magnetic run in fifty ended in another state."}, "notes": ["The moments are spins alone, and a site's is that within a sphere whose radius is about 0.4 of its atom's shortest bond.", "A label such as Ti1 counts that element's sites, in the structure's order.", "The values with spin–orbit coupling rest on a further run, with no atom moved and the spins started along c. All the others leave it out.", "r²SCAN can give a metal moments that are too large, or that the real one lacks, and can choose the wrong order."], "caution": "Some of these results are doubtful; see the notes after them.", "structure": {"cell": {"a": 4.301, "b": 4.225, "c": 17.641}, "sites": [["Hf", "4i", 0, 0, 0.2459], ["Ti", "2a", 0, 0, 0], ["Ti", "4j", 0.5, 0, 0.3803], ["In", "2c", 0.5, 0.5, 0], ["In", "4j", 0.5, 0, 0.1243]], "relaxed_in": "r²SCAN", "starting_structure": "a calculated one from the Alexandria database"}, "values": {"magnetic_order": "antiferromagnetic", "kind_of_order_is_decided_in_this_method": true, "net_moment_μB_per_formula_unit": 0.0, "site_moments_μB": {"Hf": [0.11, -0.11], "Ti1": [0.91, -0.91], "Ti2": [1.02, -1.02]}, "with_spin_orbit": {"sizes_of_spin_moments_μB": {"Ti": {"from": 0.92, "to": 1.02}}}, "without_it_on_the_same_k_points": {"sizes_of_spin_moments_μB": {"Ti": {"from": 0.91, "to": 1.03}}}, "list_of_orders": [{"order": "the ground state's order (spins opposed in none of the Ti1–Ti2 pairs at 3.00 Å, half of the Ti1–Ti1 pairs at 4.25 Å, half of the Ti2–Ti2 pairs at 5.49 Å and half of the Ti1–Ti2 pairs at 7.05 Å)", "energy_meV_per_magnetic_atom": -25}, {"order": "spins opposed in half of the Ti1–Ti2 pairs at 3.00 Å, half of the Ti1–Ti1 pairs at 4.25 Å, half of the Ti2–Ti2 pairs at 5.49 Å and none of the Ti1–Ti2 pairs at 7.05 Å", "energy_meV_per_magnetic_atom": -7.0}, {"order": "spins opposed in all of the Ti1–Ti2 pairs at 3.00 Å, half of the Ti1–Ti1 pairs at 4.25 Å, half of the Ti2–Ti2 pairs at 5.49 Å and half of the Ti1–Ti2 pairs at 7.05 Å", "energy_meV_per_magnetic_atom": -1.9}, {"order": "parallel spins (0.8 μB on Ti)", "energy_meV_per_magnetic_atom": 0}]}, "ground_state": {"method": "r²SCAN", "program": "dft", "energy_above_hull_meV_per_atom": 13}, "notes_on_the_results": {"notes": ["By their coarse meshes of k-points, the list's energies can be several meV off.", "Spins are parallel out to 4.22 Å, and opposed in all of the Ti1–Ti1 pairs at 4.30 Å and in all of the Ti2–Ti2 pairs at 4.30 Å. The spins form alternating (101) layers, 4.2 Å apart.", "This is the lowest state found from 13 collinear starts. The list's distances and energies, per Ti, are from rougher runs with fewer k-points, on the structure relaxed from parallel spins. With the two compared states relaxed and with the full k-points, this state lies 25 meV per Ti below parallel spins. The list leaves out further states, from −0.8 up."]}}